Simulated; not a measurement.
{"formula": "Ag2CdSnBr6", "space_group": "R3", "property": "orbital make-up of the electronic states", "method": {"name": "r²SCAN+rVV10, with Löwdin's projections of the states", "program": "our DFT code", "known_error": "In our tests on 61 crystals, our DFT code and VASP agreed within 0.05 eV on a centre and 1 point on a share nine times in ten, but another choice of orbitals often changes a share by 10 to 60% of itself, and typically moves a centre by 0.1 eV, or by 0.3 for an early metal's d and 0.7 for a metal's p."}, "notes": ["Our DFT code projects the states on free atoms' orbitals, made orthogonal by Löwdin's method, and our own script averages over energy, so counts and shares are approximate.", "A shell's centre is the mean energy of the middle 80% of its filled states, over all its element's atoms, and its marks are the means around their 10% and 90% points. Its count includes its share of the bonds, so a formally empty shell has one too.", "In our tests against measurement (in arXiv:1505.05245 and arXiv:2007.11150), r²SCAN put the d states of Zn and Cd 1.6 to 3.2 eV too high.", "Energies are from the valence-band top, and states are counted down to −12 eV, or −17 for Cd 4d, Sn 5s, Sn 5p and Br 4p. A shell may have gaps between its marks, so its centre is a mean and needn't be a level. Weight in a distant band can pull a mark far out, and the centre too.", "The shares of the highest filled and the lowest empty state are means over any states that are degenerate with them. Those within 0.3 eV can differ, since a flatter band nearby can outweigh that state.", "These states are calculated without spin–orbit coupling, which would split Br 4p and Sn 5p.", "The remaining notes are on the crystal's structure and ground state.", "r²SCAN+rVV10 puts Cu's and Ag's filled d levels too high, so such a compound's gap is typically 1 to 2 eV too narrow, and can close."], "caution": "Some of these results are doubtful; see the notes after them.", "values": {"filled_shells": {"Ag 4d": {"electrons_per_atom": 9.9, "centre_eV": -2.41, "lower_mark_eV": -3.7, "upper_mark_eV": -0.9}, "Cd 4d": {"electrons_per_atom": 10.0, "centre_eV": -8.27, "lower_mark_eV": -8.4, "upper_mark_eV": -8.1}, "Sn 5s": {"electrons_per_atom": 2.0, "centre_eV": -5.22, "lower_mark_eV": -7.6, "upper_mark_eV": -0.4}, "Sn 5p": {"electrons_per_atom": 1.4, "centre_eV": null, "lower_mark_eV": null, "upper_mark_eV": -1.9}, "Br 4p": {"electrons_per_atom": 5.5, "centre_eV": -2.68, "lower_mark_eV": -4.5, "upper_mark_eV": -0.8}}, "shares_within_0.3_eV_of_the_valence_band_top_percent": {"Br 4p": 60, "Ag 4d": 29, "Sn 5s": 8, "the rest": 1}, "shares_within_0.3_eV_of_the_conduction_band_bottom_percent": {"Sn 5p": 32, "Br 4p": 19, "Ag 4d": 1, "the rest": 48}, "shares_of_the_highest_filled_state_percent": {"Br 4p": 62, "Ag 4d": 28, "Sn 5s": 9, "the rest": 1}, "shares_of_the_lowest_empty_state_percent": {"Sn 5p": 35, "Br 4p": 19, "Ag 4d": 1, "the rest": 46}}, "structure": {"cell": {"a": 7.12, "c": 19.647}, "sites": [["Ag", "3a", 0, 0, 0], ["Ag", "3a", 0, 0, 0.4914], ["Cd", "3a", 0, 0, 0.6825], ["Sn", "3a", 0, 0, 0.1859], ["Br", "9b", 0.0135, 0.6988, 0.5927], ["Br", "9b", 0.0085, 0.3345, 0.7548]], "relaxed_in": "r²SCAN+rVV10", "starting_structure": "a calculated one from the Alexandria database"}, "ground_state": {"method": "r²SCAN+rVV10", "program": "our DFT code", "energy_above_hull_meV_per_atom": 42, "magnetic_order": "none"}, "notes_on_the_results": {"notes": ["Part of Sn 5p lies far down, among the s bands, which pull its lower mark down to −14.9 eV, and can pull its centre too, which comes out at −4.75 eV, so neither is given as a value.", "The rest of the states lies in shells that aren't named, such as most elements' outer s, or in no orbital, as between the atoms. At the conduction-band bottom it is so large that the named shells are a poor description. Most metals' empty p shells aren't projected on, so their neighbours' counts and shares take in part of that weight."]}, "run_times": {"this_property": ["Our DFT code, r²SCAN+rVV10 single point with density of states (10 atoms, 5×5×5 k-mesh, 10×10×10 k-mesh for the density of states): 89 s on 16 vCPUs (Intel Xeon)."]}}